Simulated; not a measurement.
{"formula": "Ca6FeN5", "space_group": "P6_3/mcm", "property": "refractive index and optical absorption", "method": {"name": "r²SCAN by independent particles, moved to HSE06's gap, without excitons, local fields, phonons or spin–orbit coupling", "program": "dft", "known_error": "We have no test on magnets, and in our tests on 54 other crystals with direct gaps over 1.2 eV, it missed the refractive index measured below the gap by 3% on average."}, "notes": ["HSE06 can open a false gap in a magnetic chalcogenide, pnictide or intermetallic compound of V, Cr, Fe, Co or Ni that is really a metal, or make a real gap far too wide: in one of our tests three times the measured one.", "The onsets share the error of HSE06's gap. In our tests on 44 magnetic insulators of 3d metals, HSE06 missed the measured gap, mostly an edge of absorption, by 0.7 eV on average, and was usually too wide.", "The remaining notes are on the crystal's structure and ground state.", "r²SCAN can choose the wrong magnetic order, or give one to a crystal that really has none."], "caution": "Some of these results are doubtful; see the notes after them.", "structure": {"cell": {"a": 6.211, "c": 12.182}, "sites": [["Ca", "12k", 0.3994, 0, 0.1207], ["Fe", "2a", 0, 0, 0.25], ["N", "4d", "1/3", "2/3", 0], ["N", "6g", 0.7122, 0, 0.25]], "relaxed_in": "r²SCAN", "starting_structure": "a calculated one from the Materials Project"}, "values": {"refractive_index_at_long_wavelengths": 2.4, "electronic_permittivity": 5.74, "refractive_index_at_589_nm": 2.17, "refractive_index_at_589_nm_by_polarisation": {"across c": 2.06, "along c": 2.38}, "birefringence_at_long_wavelengths": 0.308, "birefringence_at_589_nm": 0.426, "abbe_number": null, "onset_of_direct_absorption_at_1_per_μm_eV": 1.63, "onset_above_band_gap_eV": 0.17, "onset_of_direct_absorption_at_10_per_μm_eV": 1.63, "direct_absorption_at_589_nm_per_μm": 0.14, "efficiency_of_an_ideal_solar_cell_0.5_μm_thick_by_direct_absorption_percent": 19.4}, "ground_state": {"method": "r²SCAN", "program": "dft", "energy_above_hull_meV_per_atom": 0, "magnetic_order": "antiferromagnetic"}, "notes_on_the_results": {"notes": ["Every transition is moved up by 1.04 eV, which makes the least direct gap 1.63 eV, as in HSE06. The band gap in HSE06 is 1.46 eV, and without phonons nothing is absorbed between the two.", "The transition across r²SCAN's least direct gap is weak: its Kane energy 2|p|²/m is 0.04 eV, as a mean over polarisations (0.06 across c and 0.00 along c). The first transition at that point whose mean Kane energy is 1 eV or more lies 2.53 eV higher. But absorption is strong just above that gap, so the transition across the least direct gap doesn't describe the edge.", "Some polarisation reaches 1 per μm at 1.63 eV, but from 1.99 to 2.25 eV none does, and only at 2.37 eV do they all. By axis, it is first reached at 1.63 eV across c and 2.26 eV along c. In between, the strongest absorption falls back to 0.05 per μm, at 2.04 eV.", "Up to 9 eV, the mean ε₂, smoothed, has peaks of 5.6 at 1.7 eV, 5.3 at 3.7 eV, 5.1 at 4.3 eV and 6.8 at 5.6 eV.", "Light of 589 nm lies above the direct gap, so the index there is the real part of a complex one, which we haven't tested and which can change fast with the wavelength. The mean index rises by 0.9471 from 656 to 486 nm, for an Abbe number of 1.2, which doesn't count, since the crystal absorbs at or near those wavelengths.", "Sunlight (AM1.5G) offers 30.3 mA/cm² above the band gap of 1.46 eV, of which a film 500 nm thick on a mirror, with no reflection at its front, absorbs 18.3 by direct transitions. With only the radiative loss of a perfect absorber with that gap, a film's efficiency would be 19.4%. That is as uncertain as the absorption near the edge.", "The shift exceeds the gap that it corrects, so the strength of the absorption near the edge is uncertain. Where that absorption is strong, the index is uncertain too, even at long wavelengths. In a magnet one shift for all transitions is crude, and those within an ion's own shell, which colour many such crystals, are missing. Its magnetic order, with its orbitals, has less symmetry than the given structure, and so adds to any difference between polarisations. Domains, or warmth, would average that part out.", "The order of its spins splits polarisations that the given structure makes alike, so the spread of the onsets is unsure, and the birefringence may owe something to that order.", "A weaker band lies below the main absorption, and the onset at 1 per μm may be either's.", "The remaining notes are on the crystal's structure and ground state.", "A distortion to a lower symmetry shifts atoms by up to 0.10 Å, which is averaged out in the structure that is given.", "Without a U, the gap in r²SCAN of a compound with moments on an open d shell can be several times too narrow."]}, "run_times": {"this_property": ["HSE06 single point with band energies (48 atoms, 8 k-points, bands at 3 k-points, spin-polarised): 4.3 min on 32 vCPUs (AMD EPYC).", "r²SCAN single point with independent-particle optics, 2 runs (48 atoms, 54 k-points, spin-polarised): 7.1 min (1 k-point for the optics, 204 empty bands) and 2.5 h (303 empty bands) on 16 vCPUs (AMD EPYC).", "Together these used 45 vCPU-hours."]}}